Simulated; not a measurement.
{"formula": "Ba8SrB6N12", "space_group": "Pm-3m", "property": "orbital make-up of the electronic states", "method": {"name": "r²SCAN, with Löwdin's projections of the states", "program": "our DFT code", "known_error": "In our tests on 61 crystals, our DFT code and VASP agreed within 0.05 eV on a centre and 1 point on a share nine times in ten, but another choice of orbitals often changes a share by 10 to 60% of itself, and typically moves a centre by 0.1 eV, or by 0.3 for an early metal's d and 0.7 for a metal's p."}, "notes": ["Our DFT code projects the states on free atoms' orbitals, made orthogonal by Löwdin's method, and our own script averages over energy, so counts and shares are approximate.", "A shell's centre is the mean energy of the middle 80% of its filled states, over all its element's atoms, and its marks are the means around their 10% and 90% points. Its count includes its share of the bonds, so a formally empty shell has one too.", "What a shell has below the lowest energy that is counted, as in the 2s bands of N, O and F, is left out, so its count can be short.", "Energies are from the valence-band top, and states are counted down to −12 eV, or −17 for Ba 5p. A shell may have gaps between its marks, so its centre is a mean and needn't be a level. Weight in a distant band can pull a mark far out, and the centre too.", "The shares of the highest filled and the lowest empty state are means over any states that are degenerate with them. Those within 0.3 eV can differ, since a flatter band nearby can outweigh that state.", "The rest of the states lies in shells that aren't named, such as most elements' outer s, or in no orbital, as between the atoms. At the lowest empty state it is so large that the named shells are a poor description. Most metals' empty p shells aren't projected on, so their neighbours' counts and shares take in part of that weight.", "The empty d shells of Ba and Sr are projected on for the shares, and not for the counts.", "The d shells of Ba and Sr are wide enough to take in part of the neighbours' states, so their weight in the filled states can be too high.", "These states are calculated without spin–orbit coupling, which would split Ba 5p.", "The remaining notes are on the crystal's structure and ground state.", "The gap in r²SCAN is typically 20 to 30% too narrow, by our tests."], "structure": {"cell": {"a": 7.973}, "sites": [["Ba", "8g", 0.2619, 0.2619, 0.2619], ["Sr", "1a", 0, 0, 0], ["B", "3c", 0, 0.5, 0.5], ["B", "3d", 0.5, 0, 0], ["N", "6e", 0.3306, 0, 0], ["N", "6f", 0.1681, 0.5, 0.5]], "relaxed_in": "r²SCAN", "starting_structure": "a calculated one from the Materials Project"}, "values": {"filled_shells": {"Ba 5p": {"electrons_per_atom": 6.0, "centre_eV": -11.92, "lower_mark_eV": -12.7, "upper_mark_eV": -11.4}, "B 2p": {"electrons_per_atom": 1.6, "centre_eV": -2.85, "lower_mark_eV": -4.4, "upper_mark_eV": -2.4}, "N 2p": {"electrons_per_atom": 4.5, "centre_eV": -2.08, "lower_mark_eV": -3.9, "upper_mark_eV": -0.3}}, "shares_within_0.3_eV_of_the_valence_band_top_percent": {"N 2p": 87, "Ba 5d": 5, "Sr 4d": 1, "the rest": 6}, "shares_within_0.3_eV_of_the_conduction_band_bottom_percent": {"Ba 5d": 80, "N 2p": 6, "B 2p": 1, "the rest": 13}, "shares_of_the_highest_filled_state_percent": {"N 2p": 95, "the rest": 5}, "shares_of_the_lowest_empty_state_percent": {"Ba 5d": 24, "N 2p": 7, "the rest": 69}}, "ground_state": {"method": "r²SCAN", "program": "our DFT code", "energy_above_hull_meV_per_atom": 0, "magnetic_order": "none"}, "notes_on_the_results": {"notes": ["The highest energy at which Ba 5p holds most of the states is −11.52 eV, and the next band begins 6.80 eV above that."]}, "run_times": {"this_property": ["Our DFT code, r²SCAN single point with density of states, 2 runs (27 atoms, 4×4×4 k-mesh, 7×7×7 k-mesh for the density of states): 21 to 22 s each on 16 vCPUs (AMD EPYC).", "Of these, the runs added for the analysis of the shells (methods run: r²SCAN) used 5.9 vCPU-minutes.", "Of these, the runs added for the analysis of the band edges (methods run: r²SCAN) used 5.6 vCPU-minutes.", "A calculation may also rest on runs that weren't added for it."]}}